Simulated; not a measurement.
{"formula": "Ba4HgI5", "space_group": "Immm", "property": "effective masses", "method": {"name": "r²SCAN+rVV10 without spin–orbit coupling or phonons, as the bare bands' conductivity masses, averaged over each edge's carriers at 300 K", "program": "The DFT code and BoltzTraP2 26.3.1", "known_error": "We have no test on magnets, whose masses depend strongly on the functional."}, "notes": ["A carrier's mass is the harmonic mean over directions.", "The distance to the next band is the least at one k-point, among the states within 0.1 eV of the edge.", "The masses are averaged over magnetic domains.", "Spin–orbit coupling on its heavy atoms can change the masses markedly.", "The moments are held in their order, which a real crystal may have lost at 300 K. Another order, even of nearly the same energy, can halve or double a heavy mass.", "The remaining notes are on the crystal's structure and ground state.", "r²SCAN+rVV10 can choose the wrong magnetic order, or give one to a crystal that really has none."], "caution": "Some of these results are doubtful; see the notes after them.", "structure": {"cell": {"a": 5.075, "b": 9.355, "c": 19.995}, "sites": [["Ba", "4g", 0, 0.2571, 0], ["Ba", "4i", 0, 0, 0.3204], ["Hg", "2c", 0.5, 0.5, 0], ["I", "2b", 0, 0.5, 0.5], ["I", "8l", 0, 0.2371, 0.1713]], "relaxed_in": "r²SCAN+rVV10", "starting_structure": "a calculated one from the Alexandria database"}, "values": {"electron_mass_mₑ": 1.9, "electron_masses_by_direction_mₑ": {"along c": 0.93, "along b": 2.8, "along a": 7.6}, "electron_density_of_states_mass_mₑ": 3.0, "effective_density_of_conduction_states_at_300_K_per_cm3": 1.3e+20, "distance_to_the_next_conduction_band_of_its_spin_eV": 0.07, "hole_mass_mₑ": 0.72, "hole_masses_by_direction_mₑ": {"along b": 0.32, "along a": 1.1, "along c": 5.3}, "hole_density_of_states_mass_mₑ": 1.1, "effective_density_of_valence_states_at_300_K_per_cm3": 2.7e+19, "distance_to_the_next_valence_band_of_its_spin_eV": 0.43}, "ground_state": {"method": "r²SCAN+rVV10", "program": "dft", "energy_above_hull_meV_per_atom": 72, "magnetic_order": "antiferromagnetic"}, "notes_on_the_results": {"notes": ["HSE06 puts a band edge in another valley, so the masses may differ from these.", "The gap of these bands, 0.29 eV, is well under HSE06's, 0.51, so their edges may be other states than the real ones, or have other shapes.", "The magnetic cell is twice as large as the crystal's primitive cell. That folds the bands, so the next band can be the same one, brought from another wavevector.", "The remaining notes are on the crystal's structure and ground state.", "The crystal's relaxation began in space group C2/m with 10 atoms in the primitive cell, and ended within 0.03 Å of the higher symmetry of space group Immm.", "The ground state's band edges weren't searched for again with spin–orbit coupling, so its gap with that may be too wide.", "In r²SCAN+rVV10, a gap as narrow as this crystal's is often half the real one, or less."]}, "run_times": {"this_property": ["r²SCAN+rVV10 single point with band energies, 6 runs (20 atoms, 4×4×4 k-mesh, spin-polarised): from 2.2 min (bands at 36 k-points) to 7.3 min (bands at 320 k-points) on 16 vCPUs (Intel Xeon), summing to 28 min.", "BoltzTraP2, band interpolation and Boltzmann transport (20 atoms, 12 bands, 563 irreducible k-points): 23 s on 4 vCPUs (AMD EPYC).", "Together these used 7.5 vCPU-hours."]}}